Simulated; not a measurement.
{"formula": "ScCl", "space_group": "R-3m", "property": "Bader charges", "method": {"name": "r²SCAN+rVV10, with Bader's analysis of the density", "program": "our DFT code", "known_error": "In our tests on over 100 crystals, our DFT code's and VASP's mean charges of an element differed by 0.01 e in the median, and by about 0.3 e at most, in perchlorates, where our DFT code's match a calculation with all the electrons."}, "notes": ["A Bader charge is not an oxidation state: in a salt it's usually smaller, and in an alloy it also counts how the atoms share the space.", "Our own script averages the atoms' charges, and gives any maximum of the density on a bond between two like atoms of a non-metal or metalloid to those atoms.", "Electrons between the atoms, as in an electride, count as an atom's unless the density has a maximum there.", "The remaining notes are on the crystal's structure and ground state.", "Without a U, r²SCAN+rVV10 can turn an insulating oxide or halide with moments into a metal.", "r²SCAN+rVV10 can give a metal moments that are too large, or that the real one lacks, and can choose the wrong order."], "caution": "The crystal's structure or ground state is in some doubt; see the notes after the results.", "values": {"mean_charges_e": {"Sc": 0.78, "Cl": -0.78}, "mean_basin_volumes_Å3": {"Sc": 18.8, "Cl": 27.0}}, "structure": {"cell": {"a": 3.459, "c": 26.536}, "sites": [["Sc", "6c", 0, 0, 0.214], ["Cl", "6c", 0, 0, 0.3913]], "relaxed_in": "r²SCAN+rVV10", "starting_structure": "a calculated one from the Materials Project"}, "ground_state": {"method": "r²SCAN+rVV10", "program": "our DFT code", "energy_above_hull_meV_per_atom": 0, "magnetic_order": "ferromagnetic", "kind_of_order_is_decided_in_this_method": false}, "notes_on_the_results": {"notes": ["The remaining notes are on the crystal's structure and ground state.", "The magnetic order is undecided, since the lowest states are too close to rank with confidence."]}, "run_times": {"this_property": ["Our DFT code, r²SCAN+rVV10 single point with Bader charges (4 atoms, 3,136 k-points, spin-polarised): 28 s on 16 vCPUs (AMD EPYC)."]}}